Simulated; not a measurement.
{"formula": "K2In3Cl8", "space_group": "C2/m", "property": "Bader charges", "method": {"name": "r²SCAN+rVV10, with Bader's analysis of the density", "program": "our DFT code", "known_error": "In our tests on over 100 crystals, our DFT code's and VASP's mean charges of an element differed by 0.01 e in the median, and by about 0.3 e at most, in perchlorates, where our DFT code's match a calculation with all the electrons."}, "notes": ["Sites are numbered by element in the order of the structure's list, and are given only where an element's atoms differ by 0.05 e or more.", "A Bader charge is not an oxidation state: in a salt it's usually smaller, and in an alloy it also counts how the atoms share the space.", "Our own script averages the atoms' charges, and gives any maximum of the density on a bond between two like atoms of a non-metal or metalloid to those atoms.", "Electrons between the atoms, as in an electride, count as an atom's unless the density has a maximum there."], "caution": "The crystal's structure or ground state is in some doubt; see the notes after the results.", "values": {"mean_charges_e": {"K": 0.87, "In": 1.24, "Cl": -0.68}, "charges_of_unlike_sites_e": {"In1": 1.73, "In2": 1.0}, "mean_basin_volumes_Å3": {"K": 21.4, "In": 21.3, "Cl": 32.0}}, "structure": {"cell": {"a": 12.391, "b": 7.098, "c": 8.294, "beta": 93.81}, "sites": [["K", "4i", 0.3095, 0, 0.8902], ["In", "2a", 0, 0, 0], ["In", "4h", 0, 0.2131, 0.5], ["Cl", "4i", 0.1605, 0, 0.1946], ["Cl", "4i", 0.3674, 0, 0.5411], ["Cl", "8j", 0.0861, 0.2504, 0.8306]], "relaxed_in": "r²SCAN+rVV10", "starting_structure": "a calculated one from the Alexandria database"}, "ground_state": {"method": "r²SCAN+rVV10", "program": "our DFT code", "energy_above_hull_meV_per_atom": 61, "magnetic_order": "none"}, "notes_on_the_results": {"notes": ["The remaining notes are on the crystal's structure and ground state.", "In our runs, under 1% of the halogen-rich crystals that began from a measured structure were metals without moments. So the real crystal may distort, split its valences or take moments, and have a gap, though HSE06 seldom opened one in such a metal's own structure."]}, "run_times": {"this_property": ["Our DFT code, r²SCAN+rVV10 single point with Bader charges (13 atoms, 245 k-points): 25 s on 16 vCPUs (Intel Xeon)."]}}